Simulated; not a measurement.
{"formula": "KHgAlF6", "space_group": "P-31c", "property": "spin–orbit splittings at the band edges", "method": {"name": "r²SCAN with spin–orbit coupling", "program": "dft", "known_error": "In our tests on 11 semiconductors with no atom heavier than tellurium, r²SCAN's split-off energies were typically 5% under the measured ones (in Carrier and Wei, arXiv:cond-mat/0403409), while its gaps are usually too narrow, and its spin splittings have had only one test against measurement (Sakano et al., arXiv:1205.3005)."}, "notes": ["The bands, and so the gap, were made self-consistent with spin–orbit coupling, with no atom moved.", "The crystal has an inversion, which with time reversal keeps every level twofold, so no band's spins are split.", "The remaining notes are on the crystal's structure and ground state.", "The gap of a halide in r²SCAN is typically 25 to 35% too narrow, by our tests.", "With spin–orbit coupling a gap in r²SCAN is usually too narrow, so it needn't be nearer the real one than the gap without."], "structure": {"cell": {"a": 5.629, "c": 10.503}, "sites": [["K", "2b", 0, 0, 0], ["Hg", "2c", "1/3", "2/3", 0.25], ["Al", "2d", "2/3", "1/3", 0.25], ["F", "12i", 0.064, 0.4064, 0.6512]], "relaxed_in": "r²SCAN", "starting_structure": "a calculated one from the Alexandria database"}, "values": {"r²SCAN_gap_without_the_coupling_eV": 3.85, "r²SCAN_gap_with_the_coupling_eV": 3.68, "valence_top_at": "Γ", "conduction_bottom_at": "Γ", "valence_spin_splitting_meV": 0, "valence_spin_splitting_coefficient_α_eV_Å": 0, "conduction_spin_splitting_meV": 0, "conduction_spin_splitting_coefficient_α_eV_Å": 0}, "ground_state": {"method": "r²SCAN", "program": "dft", "energy_above_hull_meV_per_atom": 32, "magnetic_order": "none"}, "notes_on_the_results": {"notes": ["Without the coupling, neither edge is a threefold level that lies clear of the other bands, so no split-off energy is given."]}, "run_times": {"this_property": ["r²SCAN+SOC single point with band energies (18 atoms, 48 k-points, with a search for the band edges over many further k-points): 14 s on 16 vCPUs (Intel Xeon)."]}}